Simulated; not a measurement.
{"reaction": "SnH3Me → SnH2 + CH4", "what": "Reductive elimination of H–Me from trihydrido(methyl)tin, in the gas", "ligands": {"Me": "methyl"}, "about": "Each species is calculated as one uncharged molecule in vacuum, in its lowest form found, whatever its form in a real solid, liquid or vapour. Molecules are chosen to fill series, and some have never been made.", "series": ["Reductive elimination of H–Me from MH3Me, in the gas", "Reductive elimination of H–X from SnH3X, in the gas"], "method": {"program": "The DFT code, in Gaussian basis sets, with all electrons and scalar relativity (X2C).", "structures": "Shapes, conformers and spins were searched with the learned potential OrbMol-v2. The lowest few of each spin were then relaxed in PBE0-D3(BJ), which also gave the harmonic vibrations. That used x2c-TZVPPall on C and H, and the energies' basis on other atoms.", "energies": "Single points on those structures, each with a search for lower electronic states, in x2c-TZVPPall (quadruple zeta from K on) with added diffuse functions, and with no counterpoise correction. Open shells are unrestricted, and so is a singlet where that lowers it. Each species has the spin that is lowest in ωB97M-V, which is the main method. ωB97M(2) is a double hybrid.", "CCSD(T)": "On restricted Hartree–Fock orbitals, in x2c-TZVPPall, plus MP2's change on going to x2c-QZVPPall with added diffuse functions. Hf to Hg instead have cc-pwCVTZ-PP and cc-pwCVQZ-PP, with core potentials. The valence is correlated, with any shells just under it, and the rest is frozen. It isn't extrapolated to a complete basis.", "thermal_terms": "An ideal gas at 1 bar, of rigid rotors with PBE0-D3(BJ)'s unscaled harmonic vibrations. The entropy of modes under about 100 cm⁻¹ is damped by Grimme's formula. Only one conformer counts, so entropies and free energies of floppy molecules are rough. All the methods share these terms, and the spin–orbit shift.", "charges_and_bond_orders": "Intrinsic charges and spin populations come from the DFT code's own form of intrinsic atomic orbitals, and bond orders are Wiberg–Mayer indices in similar orbitals.", "spin_orbit_coupling": "Its shift is that of self-consistent two-component PBE0, in a triple-zeta basis with spin–orbit core potentials on heavy atoms. A light degenerate radical has its first-order lowering instead, and a free F, Cl or Br atom has its hydride's shift plus that lowering (an atom's from the DFT code's built-in PBE atom)."}, "check_against_measurements": "This reaction counts as unchecked, as the check had too few cases like it. On 16 measured enthalpies of reductive elimination (of H2, CH4, SiH4 or a halogen, mostly from groups 13 and 14), ωB97M-V is off by a mean of 11 kJ/mol (3.7%), and passes the marks that were set beforehand.", "check_of_the_search": "Of 139 random reactions that were searched again, with 2.5 times the effort and other random starts, 0 of 263 species and 2 of 32 saddles came out over 4 kJ/mol lower. The largest fall in a barrier was 41 kJ/mol (13%). The reaction enthalpies moved by a mean of 0.1 kJ/mol (0.04%). That leaves out 1 whose repeat hadn't ended.", "products_less_reactants": {"enthalpy_at_298_K_kJ_per_mol": {"ωB97M-V": 54.6, "PBE0-D3(BJ)": 59.3, "r²SCAN-D4": 60.2, "ωB97M(2)": 57.5, "CCSD(T)": 51.1}, "agreement": "The 5 values agree on its sign. They span 9 kJ/mol, or 17% of ωB97M-V's.", "its_parts_kJ_per_mol": {"ωB97M-V electronic energy": 54.7, "spin–orbit shift": -1.1, "PBE0-D3(BJ) zero-point energy": -3.9, "heating to 298 K": 4.9}, "PBE0-D3(BJ)_entropy_at_298_K_J_per_mol_K": 132, "ωB97M-V_Gibbs_energy_at_1_bar_kJ_per_mol": {"298 K": 15, "500 K": -11, "700 K": -36}, "D3(BJ)_dispersion's_part_of_PBE0's_value_kJ_per_mol": 5.3}, "barrier": {"path": "One step, in the reactant's spin, in which a hydrogen moves from the centre to the ligand, which leaves. No other mechanism was searched, and one may be faster.", "search": "It's the lowest found in 16 tries with the learned potential OrbMol-v2, refined in PBE0-D3(BJ). It was followed downhill to both sides in PBE0-D3(BJ) too.", "check_against_measurements": "This reaction counts as unchecked, as the check had too few cases like it. A check on 9 measured activation energies (of β-hydride elimination from alkyls of B, Al and Ga, and of the decay of SiH4, Si2H6 and GeH4) missed its marks, as only 5 gave a saddle in PBE0. With ωB97M-V added for such saddles, 9 of the same cases give one, and ωB97M-V is off by a mean of 10 kJ/mol (6.3%), and most on Si2H6, whose saddle lies under its products. Its changes between like molecules are 83% off, and too few are clear for a verdict.", "from_the_separate_reactants_to_the_saddle_without_tunnelling": {"enthalpy_at_298_K_kJ_per_mol": {"ωB97M-V": 239.5, "PBE0-D3(BJ)": 222.4, "r²SCAN-D4": 210.1, "ωB97M(2)": 239.7, "CCSD(T)": 224.5}, "agreement": "The 5 values agree on its sign. They span 30 kJ/mol, or 12% of ωB97M-V's.", "its_parts_kJ_per_mol": {"ωB97M-V electronic energy": 245.3, "spin–orbit shift": -0.1, "PBE0-D3(BJ) zero-point energy": -6.0, "heating to 298 K": 0.3}, "PBE0-D3(BJ)_entropy_at_298_K_J_per_mol_K": 13, "ωB97M-V_Gibbs_energy_at_1_bar_kJ_per_mol": {"298 K": 236, "500 K": 233, "700 K": 232}, "D3(BJ)_dispersion's_part_of_PBE0's_value_kJ_per_mol": -0.4}, "saddle_in_PBE0-D3(BJ)": {"imaginary_wavenumber_cm⁻¹": 1190, "breaking": [{"bond": "Sn–H", "length_Å": 1.706, "order": 0.76}, {"bond": "Sn–C", "length_Å": 2.469, "order": 0.8}], "forming": [{"bond": "C–H", "length_Å": 1.75, "order": 0.2}], "moving_hydrogen's_intrinsic_charge_e": 0.04, "centre's_intrinsic_charge_e": 0.33, "atoms_Å": "Sn 0.000 0.000 0.000; H -1.684 -0.247 -0.180; H 0.408 -0.024 1.662; H 0.600 1.356 -0.845; C -0.371 2.438 0.128; H -1.090 2.420 0.944; H 0.528 2.977 0.410; H -0.818 2.834 -0.779"}}, "rates": {"method": "Transition-state theory for this one path, with no tunnelling or recrossing. It's capped where the step or its reverse would outrun the collisions of hard spheres 5 Å across. It's the forward rate alone, in the high-pressure limit, so a small molecule at a reactor's pressure can be far slower, and a surface far faster. The rates aren't checked against measurements, and an error of 10 kJ/mol changes one 8-fold at 300 °C. The methods share their entropies, whose error can be tenfold too, and isn't in the spread.", "200 °C": {"log10_of_the_rate_per_s": {"ωB97M-V": -12.8, "PBE0-D3(BJ)": -10.9, "r²SCAN-D4": -9.6, "ωB97M(2)": -12.8, "CCSD(T)": -11.1}, "spread_across_methods_in_powers_of_ten": 3.3, "in_ωB97M-V": {"set_by": "the saddle", "ΔH_kJ_per_mol": 239, "log10_of_the_prefactor_of_exp(−ΔH/RT)_per_s": 13.6}}, "300 °C": {"log10_of_the_rate_per_s": {"ωB97M-V": -8.1, "PBE0-D3(BJ)": -6.6, "r²SCAN-D4": -5.5, "ωB97M(2)": -8.2, "CCSD(T)": -6.8}, "spread_across_methods_in_powers_of_ten": 2.7, "in_ωB97M-V": {"set_by": "the saddle", "ΔH_kJ_per_mol": 239, "log10_of_the_prefactor_of_exp(−ΔH/RT)_per_s": 13.6}}, "400 °C": {"log10_of_the_rate_per_s": {"ωB97M-V": -4.9, "PBE0-D3(BJ)": -3.5, "r²SCAN-D4": -2.6, "ωB97M(2)": -4.9, "CCSD(T)": -3.7}, "spread_across_methods_in_powers_of_ten": 2.3, "in_ωB97M-V": {"set_by": "the saddle", "ΔH_kJ_per_mol": 238, "log10_of_the_prefactor_of_exp(−ΔH/RT)_per_s": 13.6}}}, "species": [{"species": "SnH3Me", "name": "trihydrido(methyl)tin", "formula": "CH6Sn", "spin": "singlet", "starts_relaxed": {"by the learned potential": 16, "by DFT, until clearly higher": 3}, "in_PBE0-D3(BJ)": {"bonds_to_the_centre": [{"ligand": "H", "count": 3, "distances_Å": {"Sn–H": 1.711}, "bond_order": 0.95, "relaxed_force_constant_N_per_m": 217, "ligand's_intrinsic_charge_e": -0.15}, {"ligand": "Me", "count": 1, "distances_Å": {"Sn–C": 2.14}, "bond_order": 0.93, "relaxed_force_constant_N_per_m": 218, "ligand's_intrinsic_charge_e": -0.26}], "angles_degrees": {"C–Sn–H": [110], "H–Sn–H": [109]}, "centre's_charge_e": {"intrinsic": 0.71, "Bader": 1.44}, "dipole_moment_D": 0.78, "highest_filled_level_eV": -8.41, "orbital_gap_eV": 8.12, "zero_point_energy_kJ_per_mol": 146.8, "entropy_at_298_K_J_per_mol_K": 284, "strongest_harmonic_infrared_bands_[cm⁻¹,km/mol]": [[408, 52], [694, 177], [723, 144], [796, 51], [1931, 483]], "atoms_Å": "Sn 0.000 0.000 0.000; H -1.471 -0.795 -0.364; H 0.671 -0.694 1.412; H 1.087 -0.233 -1.301; C -0.348 2.090 0.304; H -1.040 2.235 1.133; H 0.590 2.594 0.532; H -0.776 2.528 -0.596"}}, {"species": "SnH2", "name": "tin dihydride", "formula": "H2Sn", "spin": "singlet", "spins_tried": ["singlet", "triplet"], "starts_relaxed": {"by the learned potential": 18, "by DFT, until clearly higher": 6}, "in_PBE0-D3(BJ)": {"bonds_to_the_centre": [{"ligand": "H", "count": 2, "distances_Å": {"Sn–H": 1.774}, "bond_order": 0.97, "relaxed_force_constant_N_per_m": 176, "ligand's_intrinsic_charge_e": -0.16}], "angles_degrees": {"H–Sn–H": [91]}, "centre's_charge_e": {"intrinsic": 0.32, "Bader": 0.84}, "dipole_moment_D": 0.67, "highest_filled_level_eV": -6.62, "orbital_gap_eV": 3.63, "zero_point_energy_kJ_per_mol": 25.4, "entropy_at_298_K_J_per_mol_K": 230, "strongest_harmonic_infrared_bands_[cm⁻¹,km/mol]": [[786, 76], [1730, 846]], "atoms_Å": "Sn 0.000 0.000 0.000; H 1.169 0.105 -1.330; H 1.075 -1.102 0.882"}}, {"species": "CH4", "name": "methane", "formula": "CH4", "smiles": "C", "spin": "singlet"}], "run_times": ["search over shapes, conformers and spins, with the learned potential OrbMol-v2, 3 runs (3 to 8 atoms): 14 to 36 s each on 4 vCPUs (AMD EPYC).", "PBE0-D3(BJ) relaxations and vibrations, in the DFT code, 3 runs (3 to 8 atoms): 7 to 162 s each on 4 vCPUs (AMD EPYC).", "single points in four functionals, with PBE0's charges and bond orders, in the DFT code, 4 runs (3 to 8 atoms): 14 to 58 s each on 4 vCPUs (AMD EPYC).", "PBE0 single points without and with spin–orbit coupling, in the DFT code, 4 runs (3 to 8 atoms): 3 to 8 s each on 4 vCPUs (AMD EPYC).", "CCSD(T) in a triple-zeta basis, and MP2 in a quadruple-zeta one, in the DFT code, 2 runs (8 atoms): 15 to 22 s each on 8 vCPUs (AMD EPYC).", "CCSD(T) in a triple-zeta basis, and MP2 in a quadruple-zeta one, in the DFT code, 2 runs (3 to 5 atoms): 5 to 6 s each on 4 vCPUs (AMD EPYC).", "search for the saddle point, with the learned potential OrbMol-v2 (8 atoms): 92 s on 4 vCPUs (AMD EPYC).", "PBE0-D3(BJ) saddle search and vibrations, in the DFT code (8 atoms): 134 s on 4 vCPUs (AMD EPYC)."]}